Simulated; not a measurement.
{"formula": "Ho3SbO3", "space_group": "C2/m", "property": "band gap under pressure", "method": {"name": "r²SCAN, from cells of slightly less and more volume with the shape and atoms relaxed, at 0 K", "program": "our DFT code", "known_error": "In our tests of r²SCAN on nine mostly stiff crystals without moments, the gap's dE/d ln V was on average 1.0 eV from the measured one and its dE/dP 7 meV per GPa, though a soft crystal's error per GPa can be many times that; none of those tests used our PAW files with 4f in the core."}, "notes": ["With 4f held in the core, the band edges are those of the other electrons, and the real crystal may have a 4f level between them.", "The slopes leave out spin–orbit coupling, which can change them.", "The remaining notes are on the crystal's structure and ground state.", "Ho is calculated as trivalent, with its 4f electrons held in the core, so their moment and levels are left out. Its PAW file is pslibrary's, regenerated with an added f projector that was set by agreement with VASP.", "The ground state's values with spin–orbit coupling are our DFT code's without it, plus the changes that VASP finds in r²SCAN, since our DFT code can't add it with our PAW files that hold 4f electrons in the core."], "values": {"gap_slope_with_pressure_meV_per_GPa": 10.6, "gap_slope_with_log_volume_eV": -1.18, "least_direct_gap_slope_with_log_volume_eV": -1.67, "hydrostatic_bulk_modulus_GPa": 111}, "structure": {"cell": {"a": 12.964, "b": 3.83, "c": 11.606, "beta": 118.51}, "sites": [["Ho", "4i", 0.1205, 0, 0.4414], ["Ho", "4i", 0.129, 0, 0.9005], ["Ho", "4i", 0.344, 0, 0.7934], ["Sb", "4i", 0.3806, 0, 0.3189], ["O", "4i", 0.0629, 0, 0.1938], ["O", "4i", 0.3106, 0, 0.5911], ["O", "4i", 0.3374, 0, 0.9862]], "relaxed_in": "r²SCAN", "starting_structure": "a measured one from the Crystallography Open Database"}, "ground_state": {"method": "r²SCAN", "program": "our DFT code", "energy_above_hull_meV_per_atom": 37, "band_gap_eV": 0.65, "band_gap_with_spin_orbit_eV": 0.63, "magnetic_order_without_4f_moments": "none"}, "notes_on_the_results": {"notes": ["With 2% less and more volume (steps of 0.02 in ln V), and the shape and atoms relaxed, the pressure changes by +2.32 and −2.14 GPa, which is a bulk modulus of 111 GPa. Each 1% of volume changes a by 0.37%, b by 0.22% and c by 0.40%, and the angles too.", "The r²SCAN gap changes by +24 meV when squeezed and by −23 meV when stretched, so dE/d ln V is −1.18 eV and dE/dP is 10.6 meV per GPa.", "The least direct gap changes by +32 meV when squeezed and by −35 meV when stretched, so its dE/d ln V is −1.67 eV and its dE/dP is 15.0 meV per GPa.", "The remaining notes are on the crystal's structure and ground state.", "At its size, the gap in r²SCAN is typically 20 to 40% too narrow, by our tests, and can be under half the real one."]}, "run_times": {"this_property": ["Our DFT code, r²SCAN relaxation in a fixed cell, 7 runs (14 atoms, 160 k-points): from 19 s (3 steps) to 30 s (5 steps) on 16 vCPUs (AMD EPYC), summing to 2.7 min.", "Our DFT code, r²SCAN single point with band energies, 3 runs (14 atoms, 108 k-points): from 10 s (bands at 39 k-points) to 16 s (bands at 63 k-points) on 16 vCPUs (AMD EPYC), summing to 40 s.", "Together these used 54 vCPU-minutes."]}}